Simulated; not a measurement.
{"formula": "Zr5S2", "space_group": "C2/c", "property": "relaxed structure and formation energy", "method": {"name": "r²SCAN", "program": "dft", "known_error": "On compounds other than oxides and halides in our tests, it missed measured formation enthalpies by 0.06 eV per atom and volumes by 1.6% on average. Its competing phases and elements may have used any of our builds. Put on one zero, their energies agreed within 0.13 meV per atom in nine of ten, but about one magnetic run in fifty ended in another state."}, "notes": ["A learned potential took the relaxation's first steps, and DFT finished it. No distortion of lower symmetry was looked for, except any that an order of spins or orbitals brings, so the crystal may be unstable against one.", "The hull is built from a list of measured and predicted phases of these elements, in the same method. Most of those were relaxed by a learned potential and then loosely by DFT, which in a few left the potential's cell as it was.", "In our tests the cohesive energies of 22 transition metals missed by 0.4 eV per atom on average, and a compound carries its elements' errors in proportion.", "The states at the Fermi level are averaged over about 0.1 eV.", "A label such as Zr1 counts that element's sites, in the structure's order.", "The formation energy is relative to ω-Zr (lower in r²SCAN than its usual form) and orthorhombic S₈.", "Our list of phases has no other structure of this formula, so none was compared."], "values": {"formation_energy_eV_per_atom": -1.015, "energy_above_hull_meV_per_atom": 58, "cohesive_energy_eV_per_atom": 5.92, "band_gap_eV": 0.0, "states_at_fermi_level_per_eV_per_atom": 0.56, "unenhanced_sommerfeld_coefficient_mJ_per_K2_per_mol_of_atoms": 1.33, "density_g_per_cm3": 6.28, "volume_Å3_per_atom": 19.64, "magnetic_order": "none", "dimensions_of_bonding": 3, "is_polar": false, "nearest_neighbours_Å": {"Zr–S": 2.55}, "neighbours": {"Zr1": "4 S (2 at 2.56 and 2 at 2.64 Å) and 10 Zr at 2.99 to 3.53 Å", "Zr2": "3 S (1 at 2.55, 1 at 2.57 and 1 at 3.07 Å, the nearest two 143° apart) and 11 Zr at 3.11 to 3.54 Å", "Zr3": "3 S (2 at 2.72 and 1 at 2.75 Å) and 10 Zr at 2.99 to 3.54 Å", "S": "8 Zr at 2.55 to 3.07 Å"}, "lowest_mixture_of_other_formulas": [{"formula": "Zr2S", "space_group": "Pnnm", "share_of_atoms": 0.686, "formation_energy_eV_per_atom": -1.25, "structure_is_from": "the Materials Project"}, {"formula": "Zr9S2", "space_group": "I4_1/amd", "share_of_atoms": 0.314, "formation_energy_eV_per_atom": -0.687, "structure_is_from": "the Materials Project"}], "energy_above_that_mixture_meV_per_atom": 58}, "structure": {"cell": {"a": 13.926, "b": 6.188, "c": 6.437, "beta": 97.58}, "sites": [["Zr", "4e", 0, 0.0897, 0.25], ["Zr", "8f", 0.0956, 0.4144, 0.9296], ["Zr", "8f", 0.2155, 0.1172, 0.2802], ["S", "8f", 0.1052, 0.2065, 0.5881]], "relaxed_in": "r²SCAN", "before_relaxation": {"source": "a calculated one from the Alexandria database", "space_group": "C2/c", "cell": {"a": 14.003, "b": 6.152, "c": 6.479, "beta": 97.78}, "sites": [["Zr", "4e", 0, 0.0884, 0.25], ["Zr", "8f", 0.0951, 0.4122, 0.9285], ["Zr", "8f", 0.2167, 0.1147, 0.2842], ["S", "8f", 0.1059, 0.2051, 0.5868]]}}, "notes_on_the_results": {"notes": ["Through its 4 S, Zr1 shares edges with 6 Zr, and corners with 16 Zr (Zr–S–Zr 71 to 142°). Through its 3 S, Zr2 shares edges with 3 Zr, and corners with 15 Zr (Zr–S–Zr 71 to 149°). Through its 3 S, Zr3 shares edges with 2 Zr, and corners with 17 Zr (Zr–S–Zr 72 to 149°).", "No lower state came from starting with parallel spins."]}, "run_times": {"relaxation_and_ground_state": ["The learned potential PET-MAD, first guess at the structure, which DFT may not use (14 atoms): 13 s on 4 vCPUs (AMD EPYC).", "r²SCAN single point, 2 runs (14 atoms): 15 s (120 k-points, light settings) and 19 s (36 k-points, spin-polarised) on 4 vCPUs (AMD EPYC).", "r²SCAN single point, 3 runs (14 atoms): from 11 s (120 k-points, spin-polarised, light settings) to 15 s (360 k-points) on 16 vCPUs (AMD EPYC), summing to 38 s.", "r²SCAN relaxation (14 atoms, 144 k-points, 8 steps): 17 s on 16 vCPUs (AMD EPYC).", "r²SCAN single point with band energies (14 atoms, 162 k-points, bands at 236 k-points): 20 s on 16 vCPUs (AMD EPYC).", "Together these used 23 vCPU-minutes."]}}